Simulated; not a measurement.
{"formula": "Zr2Ir3Si4", "space_group": "Cmce", "property": "plasma frequency and Fermi velocity", "method": {"name": "r²SCAN", "program": "The DFT code and BoltzTraP2 26.3.1", "known_error": "In our tests on 28 metals, its plasma frequencies missed the measured ones by 13% in the median and were mostly too high, most of all in the magnets Fe and FeSn, at 1.7 and 2.6 times the measured."}, "notes": ["BoltzTraP2 interpolated the bands from 910 irreducible k-points. The sums over the Fermi surface are at 300 K, without spin–orbit coupling. The plasma frequency is Drude's, unscreened. All electrons are taken to have one mean free path λ, which isn't calculated. Correlations that make electrons heavier are left out."], "structure": {"cell": {"a": 5.491, "b": 14.29, "c": 6.962}, "sites": [["Zr", "8f", 0, 0.0981, 0.3997], ["Ir", "4a", 0, 0, 0], ["Ir", "8e", 0.25, 0.2681, 0.25], ["Si", "8e", 0.25, 0.4366, 0.25], ["Si", "8f", 0, 0.1779, 0.0249]], "relaxed_in": "r²SCAN", "starting_structure": "a calculated one from the Alexandria database"}, "values": {"plasma_frequency_eV": 2.9, "rms_fermi_velocity_1e5_m_per_s": 4.27, "resistivity_times_mean_free_path_1e-16_ohm_m2": 29.3, "lowest_plasma_frequency_eV": 2.31, "highest_plasma_frequency_eV": 3.69, "resistivity_times_mean_free_path_along_best_axis_1e-16_ohm_m2": 20.2, "resistivity_times_mean_free_path_along_worst_axis_1e-16_ohm_m2": 42.0}, "ground_state": {"method": "r²SCAN", "program": "dft", "energy_above_hull_meV_per_atom": 14, "magnetic_order": "none"}, "notes_on_the_results": {"notes": ["The plasma frequency is 3.69 eV along c, 2.51 along a and 2.31 along b, with a root mean square of 2.90. On their own k-mesh, these sums have 0.27 states per eV and atom at the Fermi level.", "The resistivity times λ is 20.2 × 10⁻¹⁶ Ω m² along c, 34.5 along a and 42.0 along b, with a harmonic mean of 29.3."]}, "run_times": {"this_property": ["r²SCAN single point with band energies, 7 runs (18 atoms, 160 k-points): from 14 s (bands at 70 k-points) to 48 s (bands at 910 k-points) on 16 vCPUs, summing to 3.1 min.", "BoltzTraP2, band interpolation and Boltzmann transport, 4 runs (18 atoms, 6 bands): from 3 s (136 irreducible k-points) to 7 s (910 irreducible k-points) on 4 vCPUs (Intel Xeon), summing to 18 s.", "Together these used 52 vCPU-minutes."]}}